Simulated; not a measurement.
{"material": "amorphous SiO₂/largely crystalline HfO₂ with an oxide layer of Nd", "family": "dipole layers between amorphous silica and largely crystalline hafnia", "design": {"dopant": "Nd", "codopant": null, "share": 50}, "added_cations_1e14_per_cm2": {"Nd": 7.26}, "method": "Learned potentials made this structure. NEP89 quenched the two films, and PET-MAD relaxed them, and then, with every mass set to 25 u, melted the middle of the stack at 5000 K, held it at 3200 K for 4.5 ps, cooled it to 1400 K in 9 ps and then to 100 K, and relaxed it. r²SCAN in our DFT code at 500 eV (PAW, Γ point, dipole correction) then relaxed it for up to 12 steps, towards 0.12 eV/Å. Atoms tagged 0 stayed where the potentials put them, and those tagged 2 moved as one body. The undoped stacks' and crystalline oxides' values were calculated beforehand in our DFT code, with the same PAW files. A threshold shift is the vacuum step of a blank, which is the same stack with a layer of HfO₂, less this stack's. The learned potential is poor for open 4f shells, so it melted La in place of Nd, and only the DFT relaxation tells the two apart. There Nd is trivalent, with its 4f electrons held in the core, so their levels are left out of the gap.", "check_against_measurements": "This method missed its check: for six elements, differences between mean shifts were 0.32 V off, where 0.25 was allowed and predicting no change gives 0.44. That supports a large change's direction, and not its size. The other quantities are unchecked. No measured shift was compared for Nd.", "limits": "There is no silicon channel, gate metal or fixed charge, and the layer was put at the interface by hand. The potentials have no explicit long-range electrostatics. PET-MAD's energies favour large dipoles more than r²SCAN's do, so it probably exaggerates differences between layers. The slab's free faces can set its gap. The melt's height is fixed by an assumed volume for each oxide, which the added thickness mostly repeats.", "note": "This is one small glass. Its step scatters from glass to glass by 0.6 to 1.2 V, depending on the layer, so only the mean of many is a prediction. A state's shares are as our DFT code divides it among the atoms, and another division would give other shares.", "caution": "Some of these results are doubtful; see the notes after them.", "zero_of_the_shifts": "The blank only adds HfO₂ to HfO₂, which should shift nothing, yet its vacuum step lies 0.26 ± 0.05 V from that of the stack with no layer, for an unknown cause. So the zero of these shifts is unsure by about that much, and those from the blank were mostly more negative than the measured ones.", "threshold_shift_of_all_cells_V": {"mean": -0.508, "standard_error": 0.069, "cells": 127, "mean_from_the_stack_with_no_layer": -0.242}, "r2SCAN": {"vacuum_step_hafnia_less_silica_eV": -0.901, "slab_gap_eV": 3.904, "highest_filled_state_shares": {"O": 0.93, "Si": 0.0, "Hf": 0.02, "Nd": 0.05}, "lowest_empty_state_shares": {"O": 0.44, "Si": 0.01, "Hf": 0.5, "Nd": 0.05}, "threshold_shift_V": -0.189, "largest_force_left_eV_per_angstrom": 0.444, "dopants": {"Nd": {"effective_coordination_number": 4.99, "oxygen_bond_angstrom": 2.35, "share_of_its_oxygens_on_Si": 0.43, "share_of_its_oxygens_on_Hf": 0.54}}, "Si_O_Si_bridges": 42, "oxygens_on_one_Si": 12, "O_O_bonds": 0}, "structure_from_the_learned_potentials": {"cell_angstrom": [10.5, 10.5, 30.0], "elements": "O O O Si O O Si Si O O O O O O Si O O Si Si O O O Si O O Si Si Si Si O O O Si Si O O O O O O O O O Si O Si O O O O O O Si Si Si O Si O Si O Si O O Si O Si Si O O O O O O O Hf Hf O O O Hf O O O Hf O Hf Hf O O O O Hf O Hf O O Hf O Hf O Hf O O Hf O Hf O O O O O O Hf O O O O Hf Hf Hf O O O O O Hf O Hf O O O Hf Hf Hf O O Hf O Hf O O O O O Nd Nd Nd O O O Nd O Nd O O Nd Nd O Nd O O O O O", "tags": "01010100010011000111100111110000001010000111001100110011100000001111001121211112211112222111111121111222212212222111221122211112121121122122112111111111111111111111", "positions_angstrom": [[1.491, 1.993, 9.091], [1.809, 4.253, 10.321], [9.067, 2.102, 5.586], [1.14, 7.554, 11.119], [9.126, 8.83, 7.743], [2.698, 1.0, 20.569], [10.117, 4.784, 8.467], [3.852, 3.66, 6.754], [1.049, 8.034, 7.81], [2.575, 7.67, 10.361], [8.272, 7.332, 5.743], [5.706, 0.946, 8.312], [7.392, 2.365, 9.728], [0.351, 10.124, 9.253], [5.2, 6.271, 7.369], [8.322, 10.027, 5.548], [3.523, 3.583, 8.315], [0.643, 0.978, 10.054], [1.574, 4.606, 11.893], [0.329, 3.84, 12.583], [7.244, 7.724, 11.26], [2.605, 4.09, 5.842], [10.39, 8.672, 8.746], [1.218, 0.634, 11.538], [8.108, 8.063, 16.529], [8.767, 2.962, 10.354], [6.443, 9.077, 11.14], [9.291, 3.962, 13.09], [1.323, 4.971, 6.217], [8.034, 4.657, 5.939], [4.728, 7.453, 6.363], [4.507, 6.543, 8.816], [7.152, 0.854, 9.064], [3.943, 8.838, 6.659], [1.187, 6.171, 11.947], [4.949, 4.838, 6.665], [9.497, 4.414, 9.959], [9.481, 3.463, 7.763], [6.614, 1.457, 5.867], [8.233, 0.871, 7.845], [0.058, 4.29, 5.477], [7.192, 10.151, 10.104], [2.927, 4.206, 12.695], [3.909, 7.943, 9.497], [1.112, 4.947, 7.845], [1.286, 8.006, 6.197], [9.755, 1.719, 10.335], [3.565, 2.446, 10.785], [4.82, 10.1, 6.232], [6.773, 6.34, 7.63], [8.344, 3.247, 11.905], [10.41, 7.671, 10.043], [9.26, 3.594, 6.146], [5.319, 1.043, 6.722], [2.661, 3.054, 9.589], [0.97, 8.683, 12.242], [4.028, 2.956, 12.322], [9.29, 6.03, 7.828], [9.034, 8.709, 6.119], [0.013, 8.662, 5.469], [8.076, 6.075, 6.746], [2.578, 8.879, 5.809], [1.52, 6.485, 5.72], [8.101, 0.973, 6.222], [4.929, 8.686, 10.514], [5.871, 4.845, 17.156], [0.614, 10.207, 12.793], [9.562, 10.41, 13.159], [3.565, 8.89, 8.238], [4.25, 2.17, 6.326], [3.864, 1.791, 13.423], [6.165, 9.92, 12.515], [6.97, 5.47, 23.824], [2.816, 2.418, 18.473], [4.258, 5.707, 23.924], [4.578, 9.002, 20.316], [3.061, 9.206, 19.028], [5.148, 1.607, 17.961], [1.473, 3.96, 16.604], [4.374, 1.805, 23.964], [8.282, 0.356, 23.966], [7.852, 9.617, 18.912], [8.287, 1.344, 21.58], [9.456, 9.012, 20.097], [5.823, 6.304, 13.53], [7.039, 7.398, 23.138], [1.476, 3.663, 22.355], [5.336, 7.42, 24.357], [0.056, 3.588, 23.944], [7.968, 4.016, 20.858], [5.404, 7.263, 19.734], [1.383, 4.023, 18.611], [2.121, 0.124, 17.029], [6.931, 7.808, 18.125], [0.337, 10.393, 20.687], [8.364, 7.17, 19.387], [9.632, 9.178, 23.759], [2.296, 4.169, 20.536], [4.23, 5.415, 20.063], [2.823, 6.948, 20.788], [1.497, 0.46, 19.007], [8.098, 8.156, 24.531], [8.385, 6.28, 21.993], [9.248, 5.207, 23.518], [5.765, 2.054, 22.531], [4.35, 1.952, 19.795], [2.788, 2.214, 22.882], [4.968, 5.494, 22.109], [0.171, 2.233, 21.683], [2.404, 5.12, 23.361], [3.053, 0.097, 24.123], [8.557, 9.111, 22.049], [6.46, 3.976, 22.376], [2.986, 5.649, 18.415], [3.347, 9.425, 21.861], [7.952, 1.881, 18.561], [10.331, 6.867, 24.004], [4.247, 9.034, 23.594], [1.712, 7.405, 19.081], [6.764, 0.524, 17.682], [4.705, 3.755, 24.438], [5.566, 0.115, 24.084], [8.093, 3.394, 23.422], [0.332, 9.099, 18.542], [0.17, 7.452, 20.701], [9.394, 5.712, 20.221], [4.961, 3.543, 20.748], [9.459, 1.899, 23.301], [4.654, 4.206, 16.259], [0.28, 0.45, 23.911], [5.624, 4.721, 18.717], [9.078, 2.435, 20.063], [6.902, 0.214, 22.458], [3.63, 9.242, 16.844], [2.1, 7.759, 17.043], [2.951, 7.448, 23.82], [1.761, 0.318, 22.39], [9.874, 0.775, 16.409], [1.368, 6.925, 22.612], [5.872, 8.869, 22.191], [9.695, 4.077, 19.024], [0.108, 5.193, 21.915], [0.91, 8.894, 22.727], [5.515, 0.299, 20.394], [0.062, 9.392, 16.104], [7.403, 6.446, 14.993], [6.611, 5.532, 11.712], [9.022, 2.987, 14.328], [5.745, 6.511, 16.862], [8.667, 5.428, 13.218], [7.633, 1.072, 13.642], [1.538, 10.296, 14.105], [9.275, 2.861, 16.677], [4.351, 0.134, 15.571], [3.762, 8.12, 15.154], [3.874, 9.851, 13.515], [3.119, 5.981, 15.95], [5.494, 9.272, 17.821], [3.385, 2.156, 16.152], [7.222, 1.032, 15.844], [0.289, 2.032, 18.83], [7.338, 4.501, 16.555], [0.46, 5.941, 18.728], [5.497, 3.553, 12.229]]}, "structure_after_r2SCAN": {"cell_angstrom": [10.5, 10.5, 30.0], "elements": "O O O Si O O Si Si O O O O O O Si O O Si Si O O O Si O O Si Si Si Si O O O Si Si O O O O O O O O O Si O Si O O O O O O Si Si Si O Si O Si O Si O O Si O Si Si O O O O O O O Hf Hf O O O Hf O O O Hf O Hf Hf O O O O Hf O Hf O O Hf O Hf O Hf O O Hf O Hf O O O O O O Hf O O O O Hf Hf Hf O O O O O Hf O Hf O O O Hf Hf Hf O O Hf O Hf O O O O O Nd Nd Nd O O O Nd O Nd O O Nd Nd O Nd O O O O O", "tags": "01010100010011000111100111110000001010000111001100110011100000001111001121211112211112222111111121111222212212222111221122211112121121122122112111111111111111111111", "positions_angstrom": [[1.491, 1.993, 9.091], [1.8, 4.288, 10.254], [9.067, 2.102, 5.586], [1.146, 7.551, 11.066], [9.126, 8.83, 7.743], [3.846, 1.669, 20.271], [10.117, 4.784, 8.467], [3.852, 3.66, 6.754], [1.049, 8.034, 7.81], [2.614, 7.696, 10.378], [8.272, 7.332, 5.743], [5.706, 0.946, 8.312], [7.399, 2.323, 9.783], [0.319, 10.132, 9.264], [5.2, 6.271, 7.369], [8.322, 10.027, 5.548], [3.523, 3.583, 8.315], [0.641, 0.986, 10.058], [1.576, 4.649, 11.822], [0.422, 3.74, 12.493], [7.425, 7.773, 11.24], [2.605, 4.09, 5.842], [10.39, 8.672, 8.746], [1.303, 0.635, 11.497], [9.211, 8.727, 16.223], [8.756, 2.966, 10.398], [6.577, 9.094, 11.073], [9.421, 3.944, 13.062], [1.323, 4.971, 6.217], [8.034, 4.657, 5.939], [4.728, 7.453, 6.363], [4.507, 6.543, 8.816], [7.152, 0.854, 9.064], [3.943, 8.838, 6.659], [1.097, 6.175, 11.885], [4.949, 4.838, 6.665], [9.489, 4.407, 9.95], [9.481, 3.463, 7.763], [6.614, 1.457, 5.867], [8.233, 0.871, 7.845], [0.058, 4.29, 5.477], [7.281, 10.047, 9.935], [2.95, 4.403, 12.615], [3.954, 7.949, 9.509], [1.112, 4.947, 7.845], [1.286, 8.006, 6.197], [9.773, 1.742, 10.416], [3.556, 2.504, 10.804], [4.82, 10.1, 6.232], [6.773, 6.34, 7.63], [8.335, 3.367, 11.924], [10.413, 7.631, 9.993], [9.26, 3.594, 6.146], [5.319, 1.043, 6.722], [2.649, 3.07, 9.576], [0.858, 8.66, 12.166], [4.152, 3.37, 12.116], [9.29, 6.03, 7.828], [9.034, 8.709, 6.119], [0.013, 8.662, 5.469], [8.076, 6.075, 6.746], [2.578, 8.879, 5.809], [1.52, 6.485, 5.72], [8.101, 0.973, 6.222], [5.034, 8.673, 10.504], [7.168, 5.551, 16.966], [0.906, 10.167, 12.776], [10.004, 10.406, 13.541], [3.565, 8.89, 8.238], [4.25, 2.17, 6.326], [4.434, 2.383, 13.362], [6.469, 10.053, 12.381], [8.297, 6.22, 23.564], [3.931, 3.079, 18.172], [5.585, 6.457, 23.664], [5.825, 9.724, 20.023], [4.25, 9.911, 18.797], [6.256, 2.398, 17.805], [2.98, 4.766, 16.275], [5.702, 2.554, 23.703], [9.609, 1.105, 23.706], [8.977, 10.15, 18.902], [9.602, 2.116, 21.364], [10.752, 9.666, 19.872], [6.319, 6.524, 13.852], [8.366, 8.147, 22.877], [2.803, 4.413, 22.094], [6.663, 8.17, 24.096], [1.383, 4.337, 23.683], [9.359, 4.754, 20.638], [6.679, 7.982, 19.545], [2.622, 4.736, 18.222], [3.492, 0.835, 16.688], [8.153, 8.427, 17.926], [1.471, 11.188, 20.319], [9.677, 7.775, 19.018], [10.959, 9.927, 23.499], [3.635, 4.741, 20.216], [5.555, 6.154, 19.82], [4.114, 7.652, 20.56], [2.682, 1.142, 18.634], [9.425, 8.905, 24.27], [9.712, 7.03, 21.732], [10.575, 5.956, 23.257], [7.092, 2.803, 22.27], [5.384, 2.789, 19.582], [4.116, 2.963, 22.621], [6.295, 6.244, 21.849], [1.534, 2.948, 21.447], [3.731, 5.869, 23.1], [4.38, 0.846, 23.863], [9.884, 9.86, 21.788], [7.787, 4.725, 22.115], [4.303, 6.365, 18.198], [4.669, 10.196, 21.604], [9.188, 2.512, 18.581], [11.658, 7.616, 23.743], [5.574, 9.784, 23.333], [3.022, 8.071, 18.804], [7.805, 1.178, 18.086], [6.032, 4.504, 24.178], [6.893, 0.864, 23.823], [9.42, 4.144, 23.162], [1.565, 9.758, 18.25], [1.479, 8.163, 20.45], [10.683, 6.375, 19.938], [6.274, 4.286, 20.479], [10.786, 2.649, 23.04], [5.961, 4.777, 16.214], [1.607, 1.199, 23.65], [7.095, 5.567, 18.551], [10.507, 3.156, 19.861], [8.229, 0.964, 22.197], [4.878, 9.926, 16.582], [3.385, 8.435, 16.792], [4.278, 8.197, 23.559], [3.088, 1.067, 22.13], [11.297, 1.386, 16.162], [2.695, 7.674, 22.352], [7.2, 9.618, 21.93], [10.923, 4.766, 18.664], [1.447, 5.919, 21.638], [2.237, 9.643, 22.466], [6.728, 1.089, 20.034], [1.022, 9.844, 15.934], [8.303, 7.134, 14.711], [6.979, 5.694, 11.93], [9.173, 2.983, 14.3], [6.884, 7.21, 16.616], [9.015, 5.482, 13.224], [8.023, 0.954, 14.167], [2.133, 10.151, 13.827], [10.145, 3.143, 16.527], [5.776, 0.819, 15.202], [4.91, 8.885, 14.876], [4.466, 10.53, 13.39], [4.564, 6.642, 15.675], [6.651, 9.908, 17.728], [4.668, 2.87, 15.976], [8.478, 1.358, 16.262], [1.495, 2.734, 18.454], [8.61, 5.33, 16.253], [1.745, 6.623, 18.485], [5.365, 4.227, 11.598]]}, "notes_on_the_results": {"known_limit": "Where our DFT code holds a lanthanide's 4f shell in the core, it uses pslibrary's PAW files with an added f projector. That projector was set by agreement with VASP, so a repeat in VASP isn't wholly independent. "}, "run_times": ["melt and quench of 2 cells with the learned potential PET-MAD, 64 runs (164 atoms): 2,869 to 5,592 s each on 4 vCPUs (AMD EPYC, Intel Xeon).", "r²SCAN relaxation in our DFT code, 127 runs (164 atoms): 146 to 1,504 s each on 16 vCPUs (AMD EPYC, Intel Xeon).", "HSE06 single point in our DFT code, 4 runs (164 atoms): 504 to 680 s each on 16 vCPUs (AMD EPYC, Intel Xeon)."]}